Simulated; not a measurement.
{"step": "Ni(CH2CHCH2)* + H* → Ni* + CH3CHCH2*", "face": "NiAl(100)", "about": "Part of a network of reactions for the thermal atomic layer deposition of NiAl on itself. The slab was cut from the crystal at rev-vdW-DF2's lattice (a = 2.881 Å), and is 8.6 Å thick, with its lowest 57% of atoms held and Al outermost. In rev-vdW-DF2 its surface energy is 26% above that of the lowest face that was tried, (110), at chemical potentials midway between those of the film's equilibria with its two neighbouring solids. In rev-vdW-DF2's tests of this slab with Cl, CO and an adatom, a finer k-mesh than the energies' moved an energy of adsorption by up to 0.02 eV (1.4%), a wider cell (where the site was the same) by 0.007 eV (0.4%), and more held layers by 0.03 eV (1.9%), where the percentages are of those energies' mean size.", "method": "Plane-wave PAW DFT in our DFT code. rev-vdW-DF2 made the structures and vibrations, from starts that learned potentials proposed, and r²SCAN+rVV10, optB88-vdW and RPBE are single points on those structures. optB88-vdW is close kin to rev-vdW-DF2, so their agreement shows little, and RPBE has no dispersion, so it binds large fragments too weakly. A star marks what is adsorbed. Each fragment is alone in its cell on a clean face, where a film that grows is crowded and rough. Energies are electronic, with no zero-point energy unless they say so. The slab is Al48Ni36, with its lowest 48 atoms held, in a cell of 1.00 nm² by 25 Å, with a dipole correction. Its k-mesh is 2×2 shifted for structures and 3×3 shifted for energies, which are extrapolated from a Gaussian smearing of 0.2 eV. Each energy had a search for lower electronic states. rev-vdW-DF2's also tested for a magnet, and the other methods have spin only where it found one. Wavenumbers are with the slab held still, so by the reduced mass the stretch of a bond to one of its atoms is too low, by up to about half where that atom is much the lighter. Reactants and products are each at their lowest found, and apart, from runs that aren't among those timed here. Atoms count as bonded within 1.22 times the sum of their covalent radii plus 0.1 Å, and hollows of different stacking aren't told apart.", "search": "The learned potential PET-MAD began 32 scans, and refined the lowest, which it also tried at 24 other places. Another learned potential climbed from 32 copies of the lowest tops. DFT tried 1 of the lowest paths, and a lower one may exist. Moves between sites and conformers are taken to be faster than the step. One calculator jumped between all these structures, which is the likely cause of any warning on its trajectory's energy.", "known_errors": ["Against 15 barriers of small molecules on Ru, Rh, Ir and NiAl, derived from measurements (three are those of functionals that match molecular beams, one of them RPBE), the mean absolute error was 0.41 eV (46% of the mean size) in rev-vdW-DF2, 0.50 (55%) in r²SCAN+rVV10, 0.35 (39%) in optB88-vdW and 0.16 (18%) in RPBE. On average rev-vdW-DF2 put the 7 from the gas 0.56 eV (77%) too low, the 5 splittings on the surface 0.29 eV (31%) too low and the 3 recombinations 0.28 eV (22%) too high. In rev-vdW-DF2, 29 differences between them of over 0.2 eV (0.87 on average) were 58% off, and 86% had the right sign. So rev-vdW-DF2 missed our pass mark (0.2 eV and 25%, with differences under 50% off and 85% right in sign). RPBE met it. Trends between faces are barely tested. No measured case had a halogen, a precursor or a large ligand, or was on Mo or a silicide.", "In all 26 whole reactions that were checked against tabulated enthalpies (of metal halides, carbonyls and RuO₄), all four methods put the way from the gaseous precursor to the film too far uphill, by a mean 1.6 to 1.9 eV a molecule (47% to 57% of the mean size). Their spread doesn't show this error, and how it's shared among the steps is unknown.", "A random 162 steps were searched again on PET-MAD alone, about three times as hard and from another seed. In rev-vdW-DF2 its top was over 0.1 eV lower (about 14% of a typical barrier) in 24, and that much higher in 11. Only 10 of the lower ones were converged saddles that lead to the products, and those were at most 0.5 eV lower.", "As a test of the program alone, VASP made r²SCAN+rVV10 single points on the same structures for 1099 steps of smaller fragments without spin. Its barriers differed from our DFT code's by a mean 0.004 eV (0.6% of their mean size), and by at most 0.03."], "outcome": "The top is a saddle that was converged on DFT's forces, with a negative curvature along its mode. DFT relaxations from its two sides gave the structures before and after it. Those could stop at 0.05 eV/Å, so either may be a shelf and no true minimum.", "top_above_the_reactants_eV": {"rev-vdW-DF2": 1.36, "r²SCAN+rVV10": 1.57, "optB88-vdW": 1.33, "RPBE": 1.35, "range": "0.24 eV, 17% of their mean size (0.24 eV without RPBE)"}, "reaction_energy_eV": {"rev-vdW-DF2": 0.28, "r²SCAN+rVV10": 0.62, "optB88-vdW": 0.16, "RPBE": 0.04, "range": "0.58 eV, 211% of their mean size (0.46 eV without RPBE)", "signs": "agree"}, "rates": {"about": "By transition-state theory, at kT/h over the highest in free energy of the top and the two sides, with no tunnelling, diffusion or count of equivalent paths. Where two fragments meet, a constant is per site, and is to be multiplied by both coverages. The adsorbate's atoms vibrate harmonically on a rigid slab, with imaginary modes and those under 50 cm⁻¹ raised to that, which understates the entropy of what is loosely bound.", "°C": [200, 300, 400], "forward": {"rev-vdW-DF2_zero_point_change_to_the_top_eV": -0.04, "rev-vdW-DF2_prefactor_over_the_top_at_300_°C_per_s": "8.0e+12", "log10_rate_constant_per_s": {"rev-vdW-DF2": [-1.2, 1.3, 3.1], "r²SCAN+rVV10": [-3.5, -0.6, 1.4], "optB88-vdW": [-0.9, 1.5, 3.2], "RPBE": [-1.1, 1.4, 3.1], "range": [2.6, 2.1, 1.8], "range_without_RPBE": [2.6, 2.1, 1.8]}}, "backward": {"rev-vdW-DF2_zero_point_change_to_the_top_eV": -0.15, "rev-vdW-DF2_prefactor_over_the_top_at_300_°C_per_s": "2.6e+12", "log10_rate_constant_per_s": {"rev-vdW-DF2": [2.5, 4.3, 5.6], "r²SCAN+rVV10": [3.8, 5.4, 6.5], "optB88-vdW": [1.5, 3.5, 4.8], "RPBE": [0.1, 2.3, 3.8], "range": [3.7, 3.1, 2.7], "range_without_RPBE": [2.3, 1.9, 1.7]}}}, "in_rev-vdW-DF2": {"apart": {"Ni(CH2CHCH2)*": "Ni to 4 Al and 1 Ni; C to 1 Al (×2)", "H*": "H to 1 Al", "Ni*": "Ni to 4 Al", "CH3CHCH2*": "C to 1 Al (×2)"}, "along_the_path": {"before": {"eV_against_the_top_on_the_structures_mesh": -1.46, "parting_Ni1–C7_Å": 2.23, "forming_C7–H10_Å": 2.99, "bonded": "Ni to 4 Al and 1 Ni; C to 1 Al (×3); H to 1 Al"}, "top": {"eV_against_the_top_on_the_structures_mesh": 0.0, "parting_Ni1–C7_Å": 2.4, "forming_C7–H10_Å": 1.68, "bonded": "Ni to 4 Al; C to 1 Al (×2); H to 1 Al"}, "after": {"eV_against_the_top_on_the_structures_mesh": -1.03, "parting_Ni1–C7_Å": 4.42, "forming_C7–H10_Å": 1.1, "bonded": "Ni to 4 Al; C to 1 Al (×2)"}}, "at_the_top": {"bonds_to_the_slab_Å": {"Ni1–Al(s)": [2.28, 2.34, 2.42, 2.45], "C2–Al(s)": [2.02], "C5–Al(s)": [2.11], "H10–Al(s)": [1.89]}, "own_bonds_Å": {"C2–C5": 1.54, "C5–C7": 1.51, "Ni1–H10": 1.55}, "bader_charge_e": -3.03, "bader_charges_e": {"Ni1": -1.46, "C2": -0.64, "C5": -0.53, "C7": -0.15}, "work_function_eV": {"clean": 4.22, "with_it": 4.15}, "largest_move_of_a_slab_atom_Å": 0.19, "wavenumbers_cm-1": "882i 90 136 149 168 184 196 282 389 432 515 567 616 724 865 925 1000 1038 1059 1111 1164 1219 1359 1379 1695 2862 2901 2933 2950 3022", "structure_Å": "Ni1 0.00 0.00 1.24; C2 2.67 -2.84 2.01; H3 3.46 -3.46 2.48; H4 1.76 -3.00 2.62; C5 3.11 -1.36 2.02; H6 3.94 -1.20 2.73; C7 2.03 -0.41 2.46; H8 2.43 0.48 2.96; H9 1.23 -0.86 3.07; H10 1.25 0.82 1.63; Al(s) -0.65 2.04 0.12; Al(s) 1.74 0.45 -0.16; Al(s) -2.16 -0.35 0.12; Al(s) 0.10 -1.96 -0.03; Al(s) 2.49 -3.54 0.12; Al(s) 4.06 -1.12 0.15"}}, "notes_on_the_results": {"doubts": ["The minimum just before the top, with the reactants side by side, lies 0.14 eV below them apart, so the barrier from there is that much higher."]}, "run_times": ["a search for a fragment's poses with the learned potential PET-MAD (93 atoms): 509 s on 16 vCPUs (AMD EPYC).", "a search for a step's saddles with the learned potential PET-MAD (94 atoms): 1,942 s on 16 vCPUs (AMD EPYC).", "rev-vdW-DF2 search for a saddle and its ends in our DFT code, with the learned potential PET-MAD choosing the steps (94 atoms): 398 s on 16 vCPUs (AMD EPYC).", "rev-vdW-DF2 relaxation of a slab in our DFT code (84 atoms): 53 s on 16 vCPUs (Intel Xeon).", "rev-vdW-DF2 single point on a slab in our DFT code, with a search for lower electronic states, 3 runs (84 to 94 atoms): 25 to 516 s each on 16 vCPUs (AMD EPYC, Intel Xeon).", "r²SCAN+rVV10 single point on a slab in our DFT code, with a search for lower electronic states, 2 runs (84 to 94 atoms): 214 to 450 s each on 16 vCPUs (Intel Xeon).", "optB88-vdW single point on a slab in our DFT code, with a search for lower electronic states, 2 runs (84 to 94 atoms): 37 to 38 s each on 16 vCPUs (AMD EPYC).", "RPBE single point on a slab in our DFT code, with a search for lower electronic states, 2 runs (84 to 94 atoms): 58 to 87 s each on 16 vCPUs (Intel Xeon).", "searches for saddles and their ends with a learned potential, and not DFT (94 atoms): 20 s on one shared H100.", "rev-vdW-DF2 force constants of an adsorbate by finite differences in our DFT code, 2 runs (94 atoms): 355 to 360 s each on 16 vCPUs (AMD EPYC)."]}